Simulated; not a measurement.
{"formula": "OsSbS", "space_group": "P2_1/c", "property": "electric field gradients and quadrupole couplings", "method": {"name": "r²SCAN", "program": "dft", "known_error": "These runs use's own PAW data, which differ from the ground state's."}, "notes": ["The gradients are for atoms at rest. Vzz is the tensor's principal value of largest size. A coupling is the size of eQVzz/h, for the isotope's tabulated quadrupole moment Q (Stone, IAEA, INDC(NDS)-0833, 2021).", "Spin–orbit coupling is left out, which can move the gradients at and beside Os and Sb. In our tests it moved some heavy elements' by next to nothing, and Bi's in Bi₂Se₃ by over half.", "We haven't compared a gradient at Os with measurement, so the known error doesn't cover it.", "The remaining notes are on the crystal's structure and ground state.", "The gap in r²SCAN is typically 20 to 30% too narrow, by our tests."], "structure": {"cell": {"a": 6.243, "b": 6.164, "c": 6.252, "beta": 111.48}, "sites": [["Os", "4e", 0.2044, 0.0132, 0.1978], ["Sb", "4e", 0.3509, 0.6296, 0.1277], ["S", "4e", 0.1466, 0.1323, 0.8197]], "relaxed_in": "r²SCAN", "starting_structure": "a calculated one from the Materials Project"}, "values": {"sites": {"Os": {"Vzz_1e21_V_per_m2": -13.6, "asymmetry": 0.05, "Vzz_axis": "towards a neighbouring S", "isotope": "189Os", "quadrupole_coupling_size_MHz": 283, "highest_NQR_line_MHz": 141}, "Sb": {"Vzz_1e21_V_per_m2": 41.7, "asymmetry": 0.14, "isotope": "121Sb", "quadrupole_coupling_size_MHz": 547, "highest_NQR_line_MHz": 164}, "S": {"Vzz_1e21_V_per_m2": -2.64, "asymmetry": 0.75, "isotope": "33S", "quadrupole_coupling_size_MHz": 4.43, "highest_NQR_line_MHz": 2.41}}}, "ground_state": {"method": "r²SCAN", "program": "dft", "energy_above_hull_meV_per_atom": 0, "magnetic_order": "none"}, "notes_on_the_results": {"notes": ["Among the atoms of Os, Vzz lies along 2 different directions.", "By Löwdin's projections in the DFT code, Os's d orbitals hold 7.19 electrons, and dxy + dx²−y² − (dxz + dyz)/2 − dz² is −0.26, with z along the axis of Vzz. These counts move charge from anions to cations, so they compare only between sites with like neighbours, and to about 0.03 electron. A positive imbalance makes Vzz more positive, but uneven p orbitals, which aren't counted, often outweigh it."]}, "run_times": {"this_property": ["r²SCAN single point with electric field gradients (12 atoms, 180 k-points): 73 s on 4 vCPUs (Intel Xeon).", "r²SCAN single point (12 atoms, 180 k-points): 25 s on 4 vCPUs (AMD EPYC).", "Together these used 6.5 vCPU-minutes."]}}